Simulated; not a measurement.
{"formula": "Ba3As4P", "space_group": "Pnma", "property": "Bader charges", "method": {"name": "r²SCAN+rVV10, with Bader's analysis of the density", "program": "our DFT code", "known_error": "In our tests on over 100 crystals, our DFT code's and VASP's mean charges of an element differed by 0.01 e in the median, and by about 0.3 e at most, in perchlorates, where our DFT code's match a calculation with all the electrons."}, "notes": ["Sites are numbered by element in the order of the structure's list, and are given only where an element's atoms differ by 0.05 e or more.", "A Bader charge is not an oxidation state: in a salt it's usually smaller, and in an alloy it also counts how the atoms share the space.", "Our own script averages the atoms' charges, and gives any maximum of the density on a bond between two like atoms of a non-metal or metalloid to those atoms.", "Electrons between the atoms, as in an electride, count as an atom's unless the density has a maximum there."], "values": {"mean_charges_e": {"Ba": 1.31, "As": -0.91, "P": -0.27}, "charges_of_unlike_sites_e": {"As1": -1.05, "As2": -0.95, "As3": -0.83}, "mean_basin_volumes_Å3": {"Ba": 28.6, "As": 33.5, "P": 20.6}}, "structure": {"cell": {"a": 8.368, "b": 11.571, "c": 9.919}, "sites": [["Ba", "4c", 0.1339, 0.25, 0.0823], ["Ba", "8d", 0.0289, 0.5484, 0.3142], ["As", "4c", 0.0367, 0.25, 0.4171], ["As", "4c", 0.2118, 0.25, 0.77], ["As", "8d", 0.1332, 0.5396, 0.9781], ["P", "4c", 0.2625, 0.25, 0.5474]], "relaxed_in": "r²SCAN+rVV10", "starting_structure": "a calculated one from the Alexandria database"}, "ground_state": {"method": "r²SCAN+rVV10", "program": "our DFT code", "energy_above_hull_meV_per_atom": 92, "magnetic_order": "none"}, "run_times": {"this_property": ["Our DFT code, r²SCAN+rVV10 single point with Bader charges (32 atoms, 96 k-points): 55 s on 16 vCPUs (Intel Xeon)."]}}